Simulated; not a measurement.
{"formula": "WMo2Te4Se2", "space_group": "P3m1", "property": "Seebeck coefficient against doping and temperature", "of": {"carriers": "holes"}, "method": {"name": "Boltzmann equation at a constant relaxation time, on r²SCAN's bands with spin–orbit coupling and without rVV10", "program": "The DFT code and BoltzTraP2 26.3.1", "known_error": "In our tests on 18 doped crystals with gaps under 1 eV in r²SCAN, it missed 76 measured coefficients by 24 μV/K in the median, and nine in ten by under 100. Our checks add no k-points between the lines that a note describes, so a value can occasionally be off by several times what they show, above all where many bands cross near an edge, as in a supercell."}, "notes": ["The undoped values hang on the gap, and the coefficient above all on the assumption that electrons and holes have the same relaxation time. At 300 K they hold only for a perfect crystal, since a real one's defects can outnumber so few carriers.", "Each mass is that of one parabolic band with as many holes and the same conductivity or Seebeck coefficient. Those are of the holes alone, and count the undoped crystal's own among them.", "While one sign of carrier conducts, the coefficient depends on how the relaxation time changes with energy, and not on its length. The second set of values has scattering in proportion to the density of states, which in doped crystals missed measurements by more, nearly always falling short, and sometimes had the wrong sign.", "Doping only moves the Fermi level in the static crystal's bands, which is crude at 10²¹ per cm³. Phonon drag and polarons are left out, and whether the crystal can be so doped or so heated isn't calculated.", "The remaining notes are on the crystal's structure and ground state.", "Without spin–orbit coupling, a narrow gap in r²SCAN+rVV10 of a compound of Sb, Te, Hg or Tl can be too wide as well as too narrow."], "caution": "Some of these results are doubtful; see the notes after them.", "structure": {"cell": {"a": 3.451, "c": 21.477}, "sites": [["W", "1a", 0, 0, 0], ["Mo", "1a", 0, 0, 0.348], ["Mo", "1b", "1/3", "2/3", 0.6826], ["Te", "1a", 0, 0, 0.5974], ["Te", "1a", 0, 0, 0.7677], ["Te", "1b", "1/3", "2/3", 0.2629], ["Te", "1b", "1/3", "2/3", 0.4332], ["Se", "1b", "1/3", "2/3", 0.0752], ["Se", "1b", "1/3", "2/3", 0.9248]], "relaxed_in": "r²SCAN+rVV10", "starting_structure": "a calculated one from the Alexandria database"}, "values": {"net_doping_per_cm3": [1e+18, 1e+19, 1e+20, 1e+21], "seebeck_coefficient_microvolt_per_K": {"300 K": [538, 340, 148, 52], "600 K": [9, 407, 240, 110], "900 K": [-191, -15, 296, 161]}, "seebeck_coefficient_with_scattering_by_density_of_states_microvolt_per_K": {"300 K": [514, 316, 121, -26], "600 K": [-308, 307, 179, 10], "900 K": [-314, -271, 160, 57]}, "seebeck_coefficient_by_axis_microvolt_per_K": {"a": {"300 K": [538, 340, 148, 52], "600 K": [8, 407, 239, 109], "900 K": [-190, -14, 296, 160]}, "c": {"300 K": [478, 284, 150, null], "600 K": [null, null, null, null], "900 K": [-497, null, null, null]}}, "conductivity_over_relaxation_time_1e18_per_ohm_m_s": {"300 K": [0.023, 0.23, 2.1, 12], "600 K": [0.049, 0.17, 1.6, 10], "900 K": [0.45, 0.38, 1.2, 9.3]}, "conductivity_over_relaxation_time_by_axis_1e18_per_ohm_m_s": {"a": {"300 K": [0.034, 0.34, 3.2, 17], "600 K": [0.074, 0.26, 2.4, 16], "900 K": [0.68, 0.57, 1.9, 14]}, "c": {"300 K": [9.8e-05, 0.00092, 0.0057, null], "600 K": [null, null, null, null], "900 K": [0.0038, null, null, null]}}, "undoped_seebeck_coefficient_microvolt_per_K": {"300 K": -391, "600 K": -256, "900 K": -206}, "undoped_seebeck_coefficient_with_scattering_by_density_of_states_microvolt_per_K": {"300 K": -706, "600 K": -426, "900 K": -315}, "undoped_seebeck_coefficient_by_axis_microvolt_per_K": {"a": {"300 K": -391, "600 K": -256, "900 K": -205}, "c": {"300 K": 969, "600 K": null, "900 K": -523}}, "undoped_conductivity_over_relaxation_time_1e18_per_ohm_m_s": {"300 K": 0.00021, "600 K": 0.057, "900 K": 0.47}, "undoped_conductivity_over_relaxation_time_by_axis_1e18_per_ohm_m_s": {"a": {"300 K": 0.00031, "600 K": 0.086, "900 K": 0.7}, "c": {"300 K": 2.6e-07, "600 K": null, "900 K": 0.004}}, "undoped_carriers_of_each_sign_per_cm3": {"300 K": 2600000000000000.0, "600 K": 8.1e+17, "900 K": 7.6e+18}, "fermi_level_below_the_valence_band_top_eV": {"300 K": [-0.11, -0.05, 0.03, 0.19], "600 K": [-0.25, -0.15, -0.02, 0.16], "900 K": [-0.3, -0.26, -0.1, 0.12]}, "conductivity_mass_in_electron_masses": {"300 K": [1.2, 1.2, 1.3, 2.4], "600 K": [1.6, 1.7, 1.8, 2.7], "900 K": [2.2, 2.2, 2.3, 3.0]}, "seebeck_mass_in_electron_masses": {"300 K": [1.4, 1.4, 1.3, 1.8], "600 K": [null, 1.4, 1.4, 2.0], "900 K": [1.8, 1.8, 1.8, 2.3]}, "highest_power_factor_over_relaxation_time_1e10_W_per_m_K2_s": {"300 K": 4.7, "600 K": 13, "900 K": 24}, "doping_at_that_power_factor_per_cm3": {"300 K": 7e+19, "600 K": 1e+21, "900 K": 1e+21}, "seebeck_coefficient_at_that_power_factor_microvolt_per_K": {"300 K": 172, "600 K": 110, "900 K": 161}, "gap_of_these_bands_eV": 0.5}, "ground_state": {"method": "r²SCAN+rVV10", "program": "dft", "energy_above_hull_meV_per_atom": 42, "magnetic_order": "none"}, "notes_on_the_results": {"notes": ["The undoped crystal's own electrons and holes change the coefficient by 10 μV/K or more up to 10¹⁹ per cm³ at 600 K and up to 10²⁰ at 900 K, and the second set's often at heavier doping and lower temperature too. Those values, of which some even have their sign reversed, hang on the gap, and on giving electrons and holes the same relaxation time. r²SCAN usually makes a gap too narrow. HSE06 gives these bands a gap of 0.71 eV.", "The bands have a gap of 0.50 eV, against a gap of 0.59 eV without spin–orbit coupling.", "The sums count the calculated bands' states within 1.2 eV of the band edges, with BoltzTraP2's limit on the Fermi function's argument (fd._FD_XMAX) set to 60. For the second set, our script finds the mean squared velocity at each energy in bins of 0.005 meV, on up to eight randomly shifted k-meshes.", "BoltzTraP2 interpolated the bands from 525 k-points that symmetry leaves distinct, and misses further points near the edges by about 1 meV. The crystal's lattice planes lie up to 21.5 Å apart, so each k-point near a band edge was put on a line of 16 across the zone, at right angles to those planes. As a check, the sums were repeated with lines of half as many, and with a Fourier series that is smoother from one line to the next, each time with other random shifts. That changes the given tables of Seebeck coefficients and conductivities by 5% or less, with a coefficient's size taken as at least 86 μV/K and at most 500. Any that it changes by over 5%, or doesn't give, is null, as is an axis's coefficient wherever its conductivity is. So is any mass or power factor that rests on one, or itself changes by over 10%, or whose best doping isn't settled. A Seebeck mass is also null where the coefficient is under 10 μV/K in size.", "The values without an axis are for grains of all orientations side by side. It can conduct under 5% as well along c as it does at best, so the coefficient there is of little use, and a few carriers of the other sign can set it.", "The highest power factor is sought among the dopings of 10¹⁷ to 10²¹ per cm³ that give the coefficient the carriers' own sign, and leave the Fermi level within 0.5 eV of the gap. At 600 and 900 K it is still rising at one of those limits."]}, "run_times": {"this_property": ["r²SCAN single point, 2 runs (9 atoms): 14 s (98 k-points) and 20 s (225 k-points) on 4 vCPUs (AMD EPYC).", "r²SCAN single point with band energies, 2 runs (9 atoms, 144 k-points): 21 s (bands at 13 k-points) and 37 s (bands at 78 k-points) on 4 vCPUs (AMD EPYC).", "r²SCAN+SOC single point with band energies, 3 runs (9 atoms, 144 k-points): from 25 s (bands at 27 k-points) to 28 s (bands at 25 k-points) on 16 vCPUs (Intel Xeon), summing to 80 s.", "r²SCAN+SOC single point with band energies, 2 runs (9 atoms, 144 k-points): 87 s (bands at 233 k-points) and 3.5 min (bands at 232 k-points) on 16 vCPUs (Intel Xeon).", "BoltzTraP2, band interpolation and Boltzmann transport, 3 runs (9 atoms, 22 bands): from 30 s (269 irreducible k-points) to 83 s (525 irreducible k-points) on 4 vCPUs (AMD EPYC), summing to 3.2 min.", "Together these used 2.0 vCPU-hours."]}}